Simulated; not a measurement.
{"material": "amorphous SiO₂/largely crystalline HfO₂ with an oxide layer of 50% Ca and 50% Ce, at 10.9×10¹⁴ cations/cm²", "family": "thinner and thicker dipole layers between amorphous silica and largely crystalline hafnia", "design": {"dopant": "Ca", "codopant": "Ce", "share": 50, "cations": 12}, "added_cations_1e14_per_cm2": {"Ca": 5.44, "Ce": 5.44}, "method": "Learned potentials made this structure. NEP89 quenched the two films, and PET-MAD relaxed them, and then, with every mass set to 25 u, melted the middle of the stack at 5000 K, held it at 3200 K for 4.5 ps, cooled it to 1400 K in 9 ps and then to 100 K, and relaxed it. r²SCAN at 500 eV (PAW, Γ point, dipole correction) then relaxed it for up to 12 steps, towards 0.12 eV/Å. Atoms tagged 0 stayed where the potentials put them, and those tagged 2 moved as one body. The undoped stacks' and crystalline oxides' values were calculated beforehand in the DFT code, with the same PAW files. A threshold shift is the vacuum step of a blank, which is the same stack with a layer of HfO₂, less this stack's. The blank's layer has as many cations as this one. What HSE06 adds to the blank is taken from a blank with eight. No cell was tested for whether bonds still join the silica to the hafnia.", "check_against_measurements": "At this dose the method failed its check. With La, Al and Y, mean shifts from the blank were 0.37 V off, where predicting no shift gives 0.29, though the three came out in the measured order. From the stack with no layer, which wasn't the check's zero, they were 0.20 V off. The measured values were interpolated or scaled from other doses, and the other elements and quantities are unchecked at this one. No measured shift was compared for Ca. No measured shift was compared for Ce.", "limits": "There is no silicon channel, gate metal or fixed charge, and the layer was put at the interface by hand. The potentials have no explicit long-range electrostatics. PET-MAD's energies favour large dipoles more than r²SCAN's do, so it probably exaggerates differences between layers. The slab's free faces can set its gap. The melt's height is fixed by an assumed volume for each oxide, which the added thickness mostly repeats.", "note": "This is one small glass. Its step scatters from glass to glass by 0.6 to 1.2 V, depending on the layer, so only the mean of many is a prediction. A state's shares are as the DFT code divides it among the atoms, and another division would give other shares.", "zero_of_the_shifts": "The blank only adds HfO₂ to HfO₂, which should shift nothing, yet its vacuum step lies 0.41 ± 0.05 V from that of the stack with no layer, for an unknown cause. So the zero of these shifts is unsure by about that much, and those from the blank were mostly more negative than the measured ones.", "threshold_shift_of_all_cells_V": {"mean": -0.842, "standard_error": 0.06, "cells": 122, "mean_from_the_stack_with_no_layer": -0.416}, "r2SCAN": {"vacuum_step_hafnia_less_silica_eV": 0.798, "slab_gap_eV": 0.239, "highest_filled_state_shares": {"Si": 0.0, "O": 0.95, "Hf": 0.04, "Ca": 0.0, "Ce": 0.0}, "lowest_empty_state_shares": {"Si": 0.0, "O": 0.04, "Hf": 0.0, "Ca": 0.0, "Ce": 0.96}, "threshold_shift_V": -1.844, "largest_force_left_eV_per_angstrom": 1.262, "dopants": {"Ca": {"effective_coordination_number": 5.31, "oxygen_bond_angstrom": 2.348, "share_of_its_oxygens_on_Si": 0.31, "share_of_its_oxygens_on_Hf": 0.54}, "Ce": {"effective_coordination_number": 3.84, "oxygen_bond_angstrom": 2.147, "share_of_its_oxygens_on_Si": 0.27, "share_of_its_oxygens_on_Hf": 0.41}}, "Si_O_Si_bridges": 41, "oxygens_on_one_Si": 14, "O_O_bonds": 0}, "structure_from_the_learned_potentials": {"cell_angstrom": [10.5, 10.5, 30.0], "elements": "Si O O Si Si Si Si O O Si Si O Si O O O O O O Si O O Si O O O O Si O Si O Si O O O O O O Si O O O Si O Si O Si Si O Si O Si Si O O Si O O O O O O O Si O Si O O O O O O O O O Hf Hf Hf O O O Hf O Hf O Hf O Hf Hf Hf O O O Hf O O Hf Hf O O Hf Hf O O O Hf O O Hf O O Hf O O O O O Hf Hf O O Hf O O Hf O O Hf Hf O O O O O O O O O O O Hf O O O Ca Ce O Ca O O O O Ce O Ce Ca O O Ce O O O O Ce O Ca Ca Ca O Ce O O O O", "tags": "000110000011010101110110011001011111011101001111100011011110010010101010121212222212222122112112112121211122111211212122112212222111211211211122111111111111111111111111111111", "positions_angstrom": [[0.76, 0.581, 5.767], [4.452, 4.374, 7.933], [8.65, 3.185, 6.656], [4.626, 3.931, 11.848], [10.071, 5.074, 10.246], [4.683, 7.5, 6.466], [5.706, 1.906, 5.859], [0.191, 9.733, 6.473], [2.17, 0.05, 5.114], [8.631, 1.666, 6.067], [6.338, 7.622, 10.386], [4.711, 7.622, 10.214], [9.533, 9.768, 7.616], [2.123, 1.154, 12.089], [4.379, 6.017, 5.853], [10.487, 4.206, 17.191], [1.183, 1.844, 6.692], [8.488, 0.53, 13.319], [10.376, 6.723, 9.984], [7.594, 4.269, 12.051], [5.341, 3.475, 5.595], [5.764, 10.323, 9.26], [5.839, 6.205, 13.082], [3.704, 10.429, 7.369], [3.813, 7.754, 7.822], [7.546, 1.075, 10.817], [0.114, 8.777, 11.584], [9.352, 4.511, 7.26], [2.787, 3.875, 5.956], [2.427, 7.118, 16.886], [4.206, 8.718, 5.476], [5.184, 8.14, 15.599], [10.365, 9.499, 9.047], [2.139, 3.191, 19.09], [5.38, 0.015, 11.986], [8.382, 2.98, 12.528], [7.197, 1.58, 5.316], [7.179, 8.972, 10.681], [3.279, 4.374, 9.061], [6.62, 6.916, 11.833], [8.646, 0.603, 7.309], [6.198, 3.849, 11.334], [1.56, 3.396, 6.903], [2.054, 3.38, 8.449], [3.36, 7.416, 9.322], [3.705, 3.792, 10.487], [0.457, 8.299, 10.084], [0.68, 6.023, 14.791], [1.523, 4.654, 14.969], [7.62, 7.162, 7.615], [9.89, 1.242, 5.074], [4.726, 0.668, 8.399], [6.383, 10.426, 10.791], [3.933, 3.024, 12.926], [8.622, 8.436, 7.612], [8.598, 1.442, 11.993], [7.055, 6.866, 9.126], [3.603, 1.281, 9.419], [4.55, 5.465, 12.46], [9.582, 4.357, 8.856], [0.354, 4.46, 6.624], [10.118, 1.312, 11.446], [4.675, 0.869, 5.139], [4.265, 4.461, 6.308], [7.504, 10.294, 19.222], [3.661, 10.243, 5.744], [2.797, 5.888, 9.31], [8.454, 5.859, 7.031], [2.082, 8.302, 9.79], [5.608, 1.663, 7.476], [8.696, 5.182, 11.228], [6.298, 7.531, 6.728], [3.971, 7.467, 16.45], [6.634, 1.526, 24.924], [10.146, 10.301, 19.286], [5.195, 1.525, 23.398], [6.198, 1.455, 19.558], [10.451, 5.021, 23.394], [6.308, 10.274, 23.112], [9.078, 5.02, 24.862], [3.782, 6.781, 22.919], [10.446, 1.525, 23.395], [0.588, 6.19, 13.151], [5.193, 8.527, 23.404], [3.78, 10.278, 22.916], [7.781, 10.274, 24.496], [9.04, 3.265, 22.911], [3.784, 6.714, 20.815], [7.784, 6.773, 24.497], [7.784, 3.27, 24.494], [10.215, 8.55, 21.232], [9.59, 6.174, 15.196], [3.822, 8.53, 24.876], [0.863, 4.864, 19.076], [2.454, 5.231, 20.466], [9.034, 6.775, 22.912], [3.613, 10.291, 20.787], [8.787, 10.277, 20.862], [1.382, 8.526, 24.923], [4.887, 3.091, 19.09], [2.531, 6.775, 24.501], [8.717, 3.328, 20.797], [6.317, 3.274, 23.103], [10.232, 1.417, 21.303], [8.695, 10.132, 16.51], [3.585, 3.374, 20.651], [1.067, 3.273, 23.103], [6.639, 5.021, 24.924], [1.037, 1.551, 19.68], [7.671, 8.491, 21.094], [1.541, 7.174, 15.512], [2.533, 3.273, 24.498], [7.735, 5.086, 20.727], [2.492, 8.367, 20.74], [1.06, 6.775, 23.11], [4.949, 10.201, 19.288], [1.058, 10.276, 23.11], [8.905, 6.758, 20.67], [2.529, 10.276, 24.5], [9.074, 8.525, 24.867], [10.229, 5.026, 21.125], [6.296, 8.544, 19.607], [3.824, 1.526, 24.873], [3.789, 3.272, 22.915], [1.24, 2.974, 16.192], [6.309, 6.776, 23.113], [1.387, 5.022, 24.924], [10.445, 8.526, 23.396], [5.2, 5.022, 23.4], [2.495, 1.618, 21.081], [8.32, 2.175, 15.913], [5.479, 7.147, 14.287], [9.03, 10.276, 22.91], [4.882, 4.98, 21.263], [4.955, 1.507, 21.225], [6.634, 8.524, 24.926], [2.222, 10.415, 19.25], [2.234, 5.788, 17.754], [1.381, 1.528, 24.925], [7.649, 1.517, 21.105], [0.951, 8.684, 19.522], [10.128, 3.092, 19.397], [3.827, 5.024, 24.868], [9.074, 1.52, 24.869], [8.716, 7.864, 16.848], [0.379, 0.181, 13.592], [9.463, 8.711, 14.159], [6.301, 5.118, 19.015], [1.832, 8.411, 17.682], [4.799, 9.648, 15.135], [0.715, 1.406, 17.426], [7.602, 2.905, 19.014], [1.622, 1.568, 10.261], [0.699, 4.144, 10.88], [7.037, 0.252, 15.273], [8.382, 4.36, 15.727], [1.957, 10.287, 14.651], [6.223, 1.234, 17.358], [9.294, 7.37, 12.817], [7.741, 7.171, 18.917], [5.778, 1.79, 14.756], [6.362, 4.568, 16.711], [0.558, 2.244, 14.462], [5.161, 2.925, 16.582], [4.988, 8.577, 21.303], [1.625, 3.727, 12.941], [4.007, 0.771, 13.538], [2.691, 10.435, 16.863], [4.986, 6.989, 19.266], [8.942, 1.434, 17.69], [3.128, 2.233, 16.234], [10.458, 6.852, 19.184], [7.112, 5.137, 13.412], [6.602, 8.306, 16.345]]}, "structure_after_r2SCAN": {"cell_angstrom": [10.5, 10.5, 30.0], "elements": "Si O O Si Si Si Si O O Si Si O Si O O O O O O Si O O Si O O O O Si O Si O Si O O O O O O Si O O O Si O Si O Si Si O Si O Si Si O O Si O O O O O O O Si O Si O O O O O O O O O Hf Hf Hf O O O Hf O Hf O Hf O Hf Hf Hf O O O Hf O O Hf Hf O O Hf Hf O O O Hf O O Hf O O Hf O O O O O Hf Hf O O Hf O O Hf O O Hf Hf O O O O O O O O O O O Hf O O O Ca Ce O Ca O O O O Ce O Ce Ca O O Ce O O O O Ce O Ca Ca Ca O Ce O O O O", "tags": "000110000011010101110110011001011111011101001111100011011110010010101010121212222212222122112112112121211122111211212122112212222111211211211122111111111111111111111111111111", "positions_angstrom": [[0.76, 0.581, 5.767], [4.452, 4.374, 7.933], [8.65, 3.185, 6.656], [4.752, 3.856, 11.841], [10.161, 5.111, 10.164], [4.683, 7.5, 6.466], [5.706, 1.906, 5.859], [0.191, 9.733, 6.473], [2.17, 0.05, 5.114], [8.631, 1.666, 6.067], [6.325, 7.48, 10.377], [4.693, 7.51, 10.221], [9.533, 9.768, 7.616], [2.108, 0.712, 11.833], [4.379, 6.017, 5.853], [10.943, 3.912, 16.794], [1.183, 1.844, 6.692], [8.952, 0.371, 12.83], [10.344, 6.771, 9.84], [7.764, 4.141, 11.94], [5.341, 3.475, 5.595], [5.732, 10.229, 9.204], [6.122, 6.031, 13.154], [3.704, 10.429, 7.369], [3.813, 7.754, 7.822], [7.741, 0.903, 10.499], [0.097, 8.788, 11.53], [9.352, 4.511, 7.26], [2.787, 3.875, 5.956], [2.775, 6.86, 16.358], [4.206, 8.718, 5.476], [5.63, 8.082, 15.546], [10.427, 9.516, 9.011], [2.674, 2.901, 18.555], [5.631, -0.003, 11.94], [8.575, 2.821, 12.216], [7.197, 1.58, 5.316], [7.195, 8.822, 10.605], [3.254, 4.389, 9.064], [6.635, 6.747, 11.791], [8.646, 0.603, 7.309], [6.323, 3.75, 11.316], [1.56, 3.396, 6.903], [2.054, 3.38, 8.449], [3.347, 7.376, 9.304], [3.887, 4.091, 10.488], [0.465, 8.276, 10.065], [0.981, 5.821, 14.29], [1.619, 4.344, 14.332], [7.62, 7.162, 7.615], [9.89, 1.242, 5.074], [4.726, 0.668, 8.399], [6.512, 10.325, 10.664], [3.939, 2.807, 12.65], [8.622, 8.436, 7.612], [8.882, 1.351, 11.553], [7.038, 6.775, 9.09], [3.728, 1.384, 9.438], [4.82, 5.222, 12.763], [9.582, 4.357, 8.856], [0.354, 4.46, 6.624], [10.275, 1.496, 10.736], [4.675, 0.869, 5.139], [4.265, 4.461, 6.308], [8.091, 10.071, 18.55], [3.661, 10.243, 5.744], [2.698, 5.907, 9.184], [8.454, 5.859, 7.031], [2.109, 8.357, 9.78], [5.608, 1.663, 7.476], [8.797, 5.159, 11.156], [6.298, 7.531, 6.728], [4.329, 7.38, 16.162], [7.234, 1.214, 24.361], [10.681, 9.992, 18.716], [5.796, 1.213, 22.835], [6.727, 1.161, 18.973], [11.051, 4.709, 22.831], [6.908, 9.962, 22.548], [9.679, 4.708, 24.299], [4.382, 6.469, 22.356], [11.046, 1.213, 22.832], [0.665, 6.244, 12.734], [5.793, 8.215, 22.841], [4.38, 9.966, 22.353], [8.381, 9.962, 23.933], [9.64, 2.953, 22.348], [4.36, 6.439, 20.285], [8.384, 6.461, 23.934], [8.384, 2.958, 23.931], [10.752, 8.257, 20.69], [9.981, 6.052, 14.926], [4.422, 8.218, 24.313], [1.379, 4.571, 18.666], [3.025, 4.94, 19.934], [9.634, 6.463, 22.349], [4.208, 9.963, 20.248], [9.323, 9.972, 20.292], [1.982, 8.214, 24.36], [5.404, 2.805, 18.565], [3.131, 6.463, 23.938], [9.257, 3.042, 20.291], [6.917, 2.962, 22.54], [10.804, 1.068, 20.756], [9.351, 10.125, 15.798], [4.125, 3.079, 20.139], [1.667, 2.961, 22.54], [7.24, 4.709, 24.361], [1.597, 1.236, 19.171], [8.216, 8.214, 20.392], [2.089, 6.835, 14.873], [3.133, 2.961, 23.934], [8.31, 4.796, 20.286], [3.052, 8.039, 20.17], [1.66, 6.463, 22.547], [5.481, 9.932, 18.688], [1.658, 9.964, 22.547], [9.44, 6.48, 20.128], [3.129, 9.964, 23.937], [9.674, 8.213, 24.304], [10.817, 4.697, 20.57], [6.823, 8.236, 18.837], [4.424, 1.214, 24.31], [4.389, 2.96, 22.352], [1.724, 2.769, 15.766], [6.909, 6.464, 22.55], [1.987, 4.71, 24.36], [11.045, 8.214, 22.833], [5.8, 4.71, 22.837], [3.07, 1.308, 20.535], [8.731, 2.136, 15.46], [6.083, 7.077, 14.291], [9.63, 9.964, 22.346], [5.456, 4.672, 20.692], [5.537, 1.183, 20.655], [7.234, 8.212, 24.364], [2.764, 10.078, 18.741], [2.662, 5.48, 17.165], [1.982, 1.216, 24.362], [8.213, 1.222, 20.484], [1.469, 8.379, 19.025], [10.667, 2.752, 18.911], [4.428, 4.712, 24.306], [9.674, 1.208, 24.306], [9.199, 7.863, 16.416], [0.526, -0.226, 13.769], [9.172, 8.48, 14.076], [6.811, 4.815, 18.657], [2.031, 8.128, 17.071], [5.29, 9.573, 15.012], [1.246, 1.157, 16.937], [8.128, 2.706, 18.445], [1.679, 0.744, 9.951], [0.865, 4.322, 10.746], [7.43, 0.326, 14.755], [8.875, 4.312, 15.812], [2.301, 9.883, 14.44], [6.664, 1.073, 16.783], [9.268, 7.179, 12.691], [8.333, 6.775, 18.329], [6.145, 1.82, 14.263], [6.694, 4.493, 16.324], [0.916, 1.844, 14.194], [5.533, 2.866, 16.164], [5.558, 8.284, 20.703], [1.647, 3.164, 12.446], [4.173, 0.652, 13.43], [3.265, 10.144, 16.513], [5.518, 6.671, 18.698], [9.483, 1.258, 17.2], [3.586, 1.964, 15.69], [11.019, 6.534, 18.715], [7.441, 5.009, 13.328], [6.901, 8.162, 16.492]]}, "run_times": ["melt and quench of 2 cells with the learned potential PET-MAD, 64 runs (174 atoms): 2,897 to 6,172 s each on 4 vCPUs (AMD EPYC, Intel Xeon).", "r²SCAN relaxation, 128 runs (174 atoms): 492 to 6,508 s each on 16 vCPUs (AMD EPYC, Intel Xeon).", "HSE06 single point, 3 runs (174 atoms): 1,021 to 1,399 s each on 16 vCPUs (Intel Xeon)."]}